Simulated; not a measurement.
{"formula": "LiBiUS4", "space_group": "Imma", "property": "refractive index and optical absorption", "method": {"name": "r²SCAN+rVV10 by independent particles, moved to HSE06's gap, without excitons, local fields, phonons or spin–orbit coupling", "program": "dft", "known_error": "We have no test on magnets, and in our tests on 54 other crystals with direct gaps over 1.2 eV, it missed the refractive index measured below the gap by 3% on average."}, "notes": ["Spin–orbit coupling, which is left out, splits a partly filled f shell, and may change the gap and this spectrum markedly.", "The onsets share the error of HSE06's gap. We have no test on such magnets, and in our tests on four magnetic dioxides of actinides HSE06 missed the measured gap by 0.3 eV on average.", "The remaining notes are on the crystal's structure and ground state.", "A partly filled 5f shell has several states in r²SCAN, and a calculation can end in one that is up to 0.1 eV per atom above the lowest, with another gap and another ranking of the magnetic orders.", "The ground state's moments on uranium are the spins alone, without the orbital moments that spin–orbit coupling brings. The real moments on uranium, and their order, may be quite different, or they may vanish.", "r²SCAN puts the filled 5f levels of uranium too high and the empty ones too low, so the real gap may be much wider than r²SCAN's.", "With spin–orbit coupling a gap in r²SCAN+rVV10 is usually too narrow, so it needn't be nearer the real one than the gap without.", "r²SCAN+rVV10 can choose the wrong magnetic order, or give one to a crystal that really has none."], "caution": "Some of these results are doubtful; see the notes after them.", "values": {"refractive_index_at_long_wavelengths": 2.41, "electronic_permittivity": 5.82, "refractive_index_at_589_nm": 2.54, "refractive_index_at_589_nm_by_polarisation": {"along a": 2.63, "along b": 2.47, "along c": 2.51}, "birefringence_at_long_wavelengths": 0.102, "birefringence_at_589_nm": 0.16, "abbe_number": null, "onset_of_direct_absorption_at_1_per_μm_eV": 2.64, "onset_above_band_gap_eV": 0.2, "onset_of_direct_absorption_at_10_per_μm_eV": 3.04, "direct_absorption_at_589_nm_per_μm": 0, "efficiency_of_an_ideal_solar_cell_0.5_μm_thick_by_direct_absorption_percent": 9.1}, "structure": {"cell": {"a": 8.119, "b": 7.902, "c": 11.264}, "sites": [["Li", "4e", 0, 0.25, 0.6226], ["Bi", "4a", 0, 0, 0], ["U", "4c", 0.25, 0.25, 0.25], ["S", "8h", 0, 0.0179, 0.249], ["S", "8i", 0.2457, 0.25, 0.0117]], "relaxed_in": "r²SCAN+rVV10", "starting_structure": "a calculated one from the Alexandria database"}, "ground_state": {"method": "r²SCAN+rVV10", "program": "dft", "energy_above_hull_meV_per_atom": 27, "magnetic_order": "antiferromagnetic"}, "notes_on_the_results": {"notes": ["Every transition is moved up by 1.75 eV, which makes the least direct gap 2.49 eV, as in HSE06. The band gap in HSE06 is 2.43 eV, and without phonons nothing is absorbed between the two.", "The transition across r²SCAN+rVV10's least direct gap is forbidden or nearly so: its Kane energy 2|p|²/m is under 0.01 eV. The first transition at that point whose mean Kane energy is 1 eV or more lies 2.70 eV higher.", "Some polarisation reaches 1 per μm at 2.55 eV, and at 3.45 eV all of them do, a spread of 0.91 eV. By axis, it is first reached at 2.55 eV along a, 2.92 eV along b and 2.93 eV along c. In between, the strongest absorption falls back to 1.3 per μm, at 3.25 eV.", "Up to 9 eV, the mean ε₂, smoothed by 0.1 eV, has peaks of 0.93 at 3.0 eV, 1.7 at 3.6 eV and 13 at 6.1 eV.", "The mean index rises by 0.1456 from 656 to 486 nm, for an Abbe number of 10.6, which doesn't count, since the crystal absorbs at or near those wavelengths.", "Sunlight (AM1.5G) offers 7.1 mA/cm² above the band gap of 2.43 eV, of which a film 500 nm thick on a mirror, with no reflection at its front, absorbs 4.7 by direct transitions. With only the radiative loss of a perfect absorber with that gap, a film's efficiency would be 9.1%. That is as uncertain as the absorption near the edge.", "The shift exceeds the gap that it corrects, so the strength of the absorption near the edge is uncertain. Where that absorption is strong, the index is uncertain too, even at long wavelengths. In a magnet one shift for all transitions is crude, and those within an ion's own shell, which colour many such crystals, are missing. With Bi and uranium, spin–orbit coupling could lower the edge by anything from almost nothing to about 1.2 eV, and no value from this spectrum is corrected for that. If p, d or f levels of Bi and uranium form a band edge, spin–orbit coupling mixes them, which can brighten a weak or forbidden transition, though not one that parity forbids, and can shrink the spread between polarisations. r²SCAN+rVV10 misplaces the f levels of uranium, so the transitions from or to them are unreliable.", "The order of its spins splits polarisations that the given structure makes alike, so the spread of the onsets is unsure, and the birefringence may owe something to that order."]}, "run_times": {"this_property": ["HSE06 single point with band energies, 2 runs (28 atoms, 15 k-points, bands at 6 k-points, spin-polarised): 61 to 72 min each on 32 vCPUs (Intel Xeon).", "PBEsol+U single point, with its SCF unconverged (28 atoms, 4 k-points, spin-polarised): 2.3 min on 4 vCPUs (Intel Xeon).", "PBEsol+U single point, 2 runs (28 atoms, 4 k-points, spin-polarised): 30 s to 13 min each on 4 vCPUs (Intel Xeon).", "PBEsol+U search for the lowest filling of the orbitals (28 atoms, 4 k-points, spin-polarised, light settings): 18 min on 4 vCPUs (Intel Xeon).", "r²SCAN+rVV10 single point with independent-particle optics, 2 runs (28 atoms, 64 k-points, spin-polarised): 16 min (1 k-point for the optics, 90 empty bands) and 90 min (178 empty bands, k·p interpolation between the k-points) on 16 vCPUs (Intel Xeon).", "Together these used 102 vCPU-hours."]}}